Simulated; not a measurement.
{"formula": "RhSnS4", "space_group": "P2/m", "property": "relaxed structure and formation energy", "method": {"name": "r²SCAN+rVV10", "program": "dft", "known_error": "On layered crystals in our tests, it missed measured formation enthalpies by 0.08 eV per atom and volumes by 1.9% on average. Its competing phases and elements may have used any of our builds. Put on one zero, their energies agreed within 0.13 meV per atom in nine of ten, but about one magnetic run in fifty ended in another state."}, "notes": ["DFT took every step of the relaxation. No distortion of lower symmetry was looked for, except any that an order of spins or orbitals brings, so the crystal may be unstable against one.", "The values with spin–orbit coupling rest on a further run, with no atom moved. All the others leave it out.", "The hull is built from a list of measured and predicted phases of these elements, in the same method. Most of those were relaxed by a learned potential and then loosely by DFT, which in a few left the potential's cell as it was.", "In our tests the cohesive energies of 22 transition metals missed by 0.4 eV per atom on average, and a compound carries its elements' errors in proportion.", "The states at the Fermi level are averaged over about 0.1 eV.", "A label such as S1 counts that element's sites, in the structure's order.", "The formation energy is relative to fcc Rh, grey Sn and orthorhombic S₈.", "Our list of phases has no other structure of this formula, so none was compared."], "caution": "Some of these results are doubtful; see the notes after them.", "structure": {"cell": {"a": 6.394, "b": 3.675, "c": 6.194, "beta": 124.27}, "sites": [["Rh", "1a", 0, 0, 0], ["Sn", "1f", 0, 0.5, 0.5], ["S", "2m", 0.2559, 0, 0.4579], ["S", "2n", 0.2372, 0.5, 0.9932]], "relaxed_in": "r²SCAN+rVV10", "before_relaxation": {"source": "a calculated one from the Open Quantum Materials Database", "space_group": "P2/m", "cell": {"a": 6.124, "b": 3.685, "c": 6.356, "beta": 110.2}, "sites": [["Rh", "1a", 0, 0, 0], ["Sn", "1f", 0, 0.5, 0.5], ["S", "2m", 0.2334, 0, 0.3857], ["S", "2n", 0.2163, 0.5, 0.9263]]}}, "values": {"formation_energy_eV_per_atom": -0.456, "energy_above_hull_meV_per_atom": 99, "cohesive_energy_eV_per_atom": 4.06, "band_gap_eV": 0.0, "states_at_fermi_level_per_eV_per_atom": 0.41, "unenhanced_sommerfeld_coefficient_mJ_per_K2_per_mol_of_atoms": 0.96, "density_g_per_cm3": 4.83, "volume_Å3_per_atom": 20.05, "magnetic_order": "none", "formation_energy_with_spin_orbit_eV_per_atom": -0.454, "band_gap_with_spin_orbit_eV": 0.0, "states_at_fermi_level_with_spin_orbit_per_eV_per_atom": 0.41, "dimensions_of_bonding": 2, "is_polar": false, "nearest_neighbours_Å": {"Rh–S": 2.34, "Sn–S": 2.53}, "neighbours": {"Rh": "6 S (2 at 2.34 and 4 at 2.40 Å) [RhS₆ octahedron, angles 80 to 100°]", "Sn": "6 S (2 at 2.53 and 4 at 2.57 Å) [SnS₆ octahedron, angles 82 to 98°]", "S1": "1 Rh at 2.34 Å and 2 Sn at 2.57 Å", "S2": "2 Rh at 2.40 Å and 1 Sn at 2.53 Å"}, "shortest_distances_of_other_pairs_Å": {"Rh–Sn": 3.6, "Rh–Rh": 3.68, "Sn–Sn": 3.68}, "lowest_mixture_of_other_formulas": [{"formula": "RhS2", "space_group": "Pnma", "share_of_atoms": 0.5, "formation_energy_eV_per_atom": -0.588, "structure_is_by_analogy": true}, {"formula": "SnS2", "space_group": "P-3m1", "share_of_atoms": 0.5, "formation_energy_eV_per_atom": -0.521, "structure_is_from": "the Materials Project"}], "energy_above_that_mixture_meV_per_atom": 99, "lower_form_from_a_second_start": {"space_group": "P2/m", "cell": {"a": 8.038, "b": 3.617, "c": 6.31, "beta": 141.41}, "sites": [["Rh", "1a", 0, 0, 0], ["Sn", "1f", 0, 0.5, 0.5], ["S", "2m", 0.2714, 0, 0.5764], ["S", "2n", 0.2479, 0.5, 1.1004]]}}, "notes_on_the_results": {"notes": ["The crystal's relaxation moved far from the starting structure.", "Through its 6 S, Rh shares edges with 2 Rh and 4 Sn. Through its 6 S, Sn shares edges with 4 Rh and 2 Sn.", "The strongest bonds, judged by their lengths, form layers, and the shortest contact between those is S–S at 2.86 Å.", "Started from a learned potential's guess instead, DFT relaxes the crystal into another form, with space group P2/m and 19.07 Å³ per atom, which is 24 meV per atom lower, and which the energy above the hull doesn't count.", "Neighbours in that form: Rh has 6 S (2 at 2.36 and 4 at 2.38 Å) [RhS₆ octahedron, angles 81 to 99°]. Sn has 6 S (2 at 2.55 and 4 at 2.57 Å) [SnS₆ octahedron, angles 81 to 99°]. S1 has 1 Rh at 2.36 Å and 2 Sn at 2.57 Å. S2 has 2 Rh at 2.38 Å and 1 Sn at 2.55 Å. The shortest Rh–Rh distance is 3.62 Å, Sn–Sn 3.62 Å and Rh–Sn 3.64 Å.", "In that form the strongest bonds, judged by their lengths, form layers, and the shortest contact between those is S–S at 3.15 Å.", "The other values and the later notes are of the crystal, and not of that form.", "No lower state came from starting with parallel or opposed spins."]}, "run_times": {"relaxation_and_ground_state": ["The learned potential PET-MAD, first guess at the structure, which DFT may not use (6 atoms): 16 s on 4 vCPUs (Intel Xeon).", "r²SCAN+rVV10 single point, 12 runs (6 atoms): from 10 s (294 k-points, light settings) to 22 s (280 k-points, spin-polarised, light settings) on 4 vCPUs (Intel Xeon), summing to 3.0 min.", "r²SCAN+rVV10 single point, 12 runs (spin-polarised, light settings): from 3 s (6 atoms, 294 k-points) to 12 s (12 atoms, 144 k-points) on 16 vCPUs, summing to 86 s.", "r²SCAN+rVV10 relaxation, 6 runs (6 atoms): from 5 s (300 k-points, 7 steps) to 30 s (770 k-points, 5 steps) on 16 vCPUs, summing to 95 s.", "r²SCAN+rVV10 relaxation (6 atoms, 120 k-points, 5 steps): 11 s on 4 vCPUs (Intel Xeon).", "r²SCAN+rVV10 single point with band energies (6 atoms, 378 k-points, bands at 536 k-points): 4 s on 16 vCPUs (AMD EPYC).", "r²SCAN+rVV10 single point with density of states (6 atoms, 150 k-points, 1,200-point k-mesh for the density of states): 11 s on 16 vCPUs (Intel Xeon).", "r²SCAN+rVV10+SOC single point with density of states (6 atoms, 150 k-points, 1,200-point k-mesh for the density of states): 21 s on 16 vCPUs (Intel Xeon).", "Together these used 72 vCPU-minutes."]}}